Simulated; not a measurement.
{"formula": "Mn2SiF8", "space_group": "C2/m", "property": "magnetic ordering temperature, exchange couplings and magnons", "method": {"name": "r²SCAN+U (U = 1.7 eV on Mn) fit to collinear orders' energies, with a classical Monte Carlo", "program": "The DFT code and UppASD 6.0.2", "known_error": "On oxides and fluorides with a U it was mostly too low, and came within a quarter of the measured ordering temperature for 7 of 9 in our first test but only 1 of 11 in a second, where it gave 0.1 to 2 times the measured one, and it was far too high for a ferromagnetic iodide."}, "notes": ["These values belong to the calculated collinear order, which may well not be the real one, and another order would have others.", "The couplings are from the energies of collinear orders, with the relaxed crystal held. 19 runs were made, in cells of up to 22 atoms. The k-meshes have 40 to 80 points.", "The model leaves out anisotropy, which can hold a collinear order against a small gain.", "The Curie–Weiss temperature is much rougher than an ordering temperature, and can have the wrong sign where couplings compete.", "A coupling's neighbours are the number of such pairs that an atom of its first site has, on average.", "With the same couplings, quantum spins S would have mean-field and Curie–Weiss temperatures (S + 1)/S times as large as these classical ones.", "With a U the couplings and magnons may still be too strong. Classical spins order too low, which can hide that in the temperature.", "The remaining notes are on the crystal's structure and ground state.", "In our tests on five chlorides and bromides, the gap in r²SCAN with a U was up to 1.5 eV too narrow. We have tested no fluoride, whose gap may be several eV too narrow.", "r²SCAN+U can choose the wrong magnetic order, or give one to a crystal that really has none."], "caution": "Some of these results are doubtful; see the notes after them.", "structure": {"cell": {"a": 8.738, "b": 6.752, "c": 4.301, "beta": 107.3}, "sites": [["Mn", "4i", 0.3448, 0, 0.6579], ["Si", "2a", 0, 0, 0], ["F", "4i", 0.1212, 0, 0.768], ["F", "4i", 0.4058, 0, 0.2051], ["F", "8j", 0.1187, 0.1771, 0.2405]], "relaxed_in": "r²SCAN+U (U = 1.7 eV on Mn)", "starting_structure": "a calculated one from the Alexandria database"}, "values": {"neel_temperature_K": null, "mean_field_temperature_K": null, "curie_weiss_temperature_K": -20, "model_keeps_the_order": false, "magnon_bandwidth_meV": null, "mean_spins_with_what_they_induce_μB": {"Mn": 5.0}, "chief_couplings": [{"pair": "Mn–Mn", "distance_Å": 3.36, "neighbours": 1, "spins": "parallel", "J_meV": 0.58}, {"pair": "Mn–Mn", "distance_Å": 3.83, "neighbours": 2, "spins": "parallel", "J_meV": 0.08}, {"pair": "Mn–Mn", "distance_Å": 4.3, "neighbours": 2, "spins": "opposed", "J_meV": -2.73}, {"pair": "Mn–Mn", "distance_Å": 5.07, "neighbours": 2, "spins": "opposed", "J_meV": -0.05}, {"pair": "Mn–Mn", "distance_Å": 5.52, "neighbours": 4, "spins": "opposed", "J_meV": -0.04}, {"pair": "Mn–Mn", "distance_Å": 5.77, "neighbours": 1, "spins": "opposed", "J_meV": -0.02}, {"pair": "Mn–Mn", "distance_Å": 6.15, "neighbours": 4, "spins": "parallel", "J_meV": 0.01}, {"pair": "Mn–Mn", "distance_Å": 6.75, "neighbours": 2, "spins": "parallel", "J_meV": -0.1}, {"pair": "Mn–Mn", "distance_Å": 6.93, "neighbours": 1, "spins": "parallel", "J_meV": -0.02}]}, "ground_state": {"method": "r²SCAN+U", "program": "dft", "energy_above_hull_meV_per_atom": 43, "magnetic_order": "antiferromagnetic"}, "notes_on_the_results": {"notes": ["They are fitted to E = −Σ J e·e over pairs of unit vectors, so a positive J favours parallel spins. There are 10 couplings, out to 6.9 Å, which take in those of longer bonds. Of the couplings, 1 is too small to tell from none, and taken as none. The fit has no separate term for 2 bonds within that reach, the shortest at 6.37 Å, so their couplings are either missing or taken in by others. The fit misses the energies by 0.00 meV per spin, where those energies span 6.3 meV per spin.", "All of one atom's couplings add up to: Mn +6.30 meV. In such a sum each counts as positive where it favours this order. In the model, parallel spins lie 5.7 meV per spin above this order, with the structure held.", "Cooled in UppASD, the model ends in a spiral or canted state, 0.04 meV per spin below this order. That gain is 1.1% of the cooled state's energy. In that state the Mn–Mn pairs at 5.52 Å that are opposed in this order have a mean cosine of −0.56, and the Mn–Mn pairs at 6.75 Å that are parallel in this order have a mean cosine of −0.37.", "In a classical Monte Carlo (UppASD) the cooled state orders at 9.2 K, against 25 K in mean field. Since that state isn't the collinear order that was calculated, neither of its temperatures is given as a value.", "The remaining notes are on the crystal's structure and ground state.", "The crystal's relaxation moved far from the starting structure."]}, "run_times": {"this_property": ["r²SCAN+U single point, 13 runs (spin-polarised): from 11 s (11 atoms, 80 k-points) to 27 s (22 atoms, 45 k-points) on 4 vCPUs (AMD EPYC), summing to 3.6 min.", "r²SCAN+U single point, 6 runs (22 atoms, spin-polarised): from 7 s (45 k-points) to 9 s (40 k-points) on 16 vCPUs (AMD EPYC), summing to 48 s.", "UppASD, classical Heisenberg Monte Carlo temperature scan with the model's ground state (4 spins and 38 couplings per cell, supercells of some thousands of spins): 28 s on 16 vCPUs (AMD EPYC).", "Together these used 35 vCPU-minutes."]}}